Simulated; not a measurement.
{"step": "MoNCl3* → MoCl3* + N*", "face": "β-Mo₂N(001)", "about": "Part of a network of reactions for the thermal atomic layer deposition of Mo2N on itself. The slab was cut from the crystal at rev-vdW-DF2's lattice (a = 4.244, c = 7.987 Å), and is 10.3 Å thick, with its lowest 67% of atoms held and Mo and N outermost. In rev-vdW-DF2 it had the lowest surface energy of 12 endings with the film's own formula, of 8 low-index faces that aren't polar, each in its smallest cell. In rev-vdW-DF2's tests of this slab with Cl, CO and an adatom, a finer k-mesh than the energies' moved an energy of adsorption by up to 0.03 eV (1.3%), a wider cell (where the site was the same) by 0.01 eV (0.4%), and more held layers by 0.01 eV (0.6%), where the percentages are of those energies' mean size. In rev-vdW-DF2 3.5% of the bulk crystal's phonon modes are imaginary, down to 125i cm⁻¹, so it may distort, though this slab didn't. By that functional's static energies this ending would take up more N wherever the film is stable, so a lone fragment here binds to a face that would probably be partly covered. Vibrations are taken on a rigid slab, so by the reduced mass the stretch of a bond to one of its N, other than H's, can be a quarter or more too low. The film is taken to be this form of the crystal, though it may grow in another, or be amorphous.", "method": "Plane-wave PAW DFT in our DFT code. rev-vdW-DF2 made the structures and vibrations, from starts that learned potentials proposed, and r²SCAN+rVV10, optB88-vdW and RPBE are single points on those structures. optB88-vdW is close kin to rev-vdW-DF2, so their agreement shows little, and RPBE has no dispersion, so it binds large fragments too weakly. A star marks what is adsorbed. Each fragment is alone in its cell on a clean face, where a film that grows is crowded and rough. Energies are electronic, with no zero-point energy unless they say so. The slab is Mo72N36, with its lowest 72 atoms held, in a cell of 1.08 nm² by 25 Å, with a dipole correction. Its k-mesh is 2×2 shifted for structures and 3×3 shifted for energies, which are extrapolated from a Gaussian smearing of 0.2 eV. Each energy had a search for lower electronic states. rev-vdW-DF2's also tested for a magnet, and the other methods have spin only where it found one. Wavenumbers are with the slab held still, so by the reduced mass the stretch of a bond to one of its atoms is too low, by up to about half where that atom is much the lighter. Reactants and products are each at their lowest found, and apart, from runs that aren't among those timed here. Atoms count as bonded within 1.22 times the sum of their covalent radii plus 0.1 Å, and hollows of different stacking aren't told apart.", "search": "The learned potential PET-MAD began 18 scans and 40 guesses with the bonds half made, and refined the lowest, which it also tried at 24 other places. Another learned potential climbed from 32 copies of the lowest tops. DFT tried 3 of the lowest paths, and a lower one may exist. Moves between sites and conformers are taken to be faster than the step. One calculator jumped between all these structures, which is the likely cause of any warning on its trajectory's energy.", "known_errors": ["Against 15 barriers of small molecules on Ru, Rh, Ir and NiAl, derived from measurements (three are those of functionals that match molecular beams, one of them RPBE), the mean absolute error was 0.41 eV (46% of the mean size) in rev-vdW-DF2, 0.50 (55%) in r²SCAN+rVV10, 0.35 (39%) in optB88-vdW and 0.16 (18%) in RPBE. On average rev-vdW-DF2 put the 7 from the gas 0.56 eV (77%) too low, the 5 splittings on the surface 0.29 eV (31%) too low and the 3 recombinations 0.28 eV (22%) too high. In rev-vdW-DF2, 29 differences between them of over 0.2 eV (0.87 on average) were 58% off, and 86% had the right sign. So rev-vdW-DF2 missed our pass mark (0.2 eV and 25%, with differences under 50% off and 85% right in sign). RPBE met it. Trends between faces are barely tested. No measured case had a halogen, a precursor or a large ligand, or was on Mo or a silicide.", "In all 26 whole reactions that were checked against tabulated enthalpies (of metal halides, carbonyls and RuO₄), all four methods put the way from the gaseous precursor to the film too far uphill, by a mean 1.6 to 1.9 eV a molecule (47% to 57% of the mean size). Their spread doesn't show this error, and how it's shared among the steps is unknown.", "A random 162 steps were searched again on PET-MAD alone, about three times as hard and from another seed. In rev-vdW-DF2 its top was over 0.1 eV lower (about 14% of a typical barrier) in 24, and that much higher in 11. Only 10 of the lower ones were converged saddles that lead to the products, and those were at most 0.5 eV lower.", "As a test of the program alone, VASP made r²SCAN+rVV10 single points on the same structures for 1099 steps of smaller fragments without spin. Its barriers differed from our DFT code's by a mean 0.004 eV (0.6% of their mean size), and by at most 0.03."], "outcome": "The top is a saddle that was converged on DFT's forces, with a negative curvature along its mode. DFT relaxations from its two sides gave the structures before and after it. Those could stop at 0.05 eV/Å, so either may be a shelf and no true minimum.", "reaction_energy_eV": {"rev-vdW-DF2": 0.42, "r²SCAN+rVV10": 0.53, "optB88-vdW": 0.41, "RPBE": 0.57, "range": "0.16 eV, 33% of their mean size (0.12 eV without RPBE)", "signs": "agree"}, "in_rev-vdW-DF2": {"apart": {"MoNCl3*": "Mo to 4 Mo; Cl to 1 Mo (×3); N to 1 Mo", "MoCl3*": "Mo to 4 Mo; Cl to 1 Mo (×3)", "N*": "N to 4 Mo"}, "along_the_path": {"before": {"eV_against_the_top_on_the_structures_mesh": -0.56, "parting_Mo1–N5_Å": 2.07, "bonded": "Mo to 3 Mo and 1 N; Cl to 1 Mo (×3); N to 3 Mo"}, "top": {"eV_against_the_top_on_the_structures_mesh": 0.0, "parting_Mo1–N5_Å": 2.75, "bonded": "Mo to 4 Mo and 1 N; Cl to 1 Mo (×3); N to 3 Mo"}, "after": {"eV_against_the_top_on_the_structures_mesh": -0.41, "parting_Mo1–N5_Å": 3.5, "bonded": "Mo to 4 Mo and 1 N; Cl to 1 Mo (×3); N to 4 Mo"}}, "at_the_top": {"bonds_to_the_slab_Å": {"Mo1–N(s)": [2.02], "Mo1–Mo(s)": [2.54, 2.6, 3.28, 3.41], "Cl2–Mo(s)": [2.53], "Cl3–Mo(s)": [2.54], "Cl4–Mo(s)": [2.66], "N5–Mo(s)": [2.03, 2.05, 2.26]}, "own_bonds_Å": {"Mo1–Cl2": 2.4, "Mo1–Cl3": 2.54, "Mo1–Cl4": 2.53}, "bader_charge_e": -1.84, "bader_charges_e": {"Mo1": 1.1, "Cl2": -0.54, "Cl3": -0.6, "Cl4": -0.6, "N5": -1.21}, "work_function_eV": {"clean": 4.15, "with_it": 4.56}, "d_band_centre_of_the_bonded_atoms_when_clean_eV": -0.32, "largest_move_of_a_slab_atom_Å": 0.27, "wavenumbers_cm-1": "66i 71 81 97 127 151 169 174 182 211 243 250 313 386 485"}}, "run_times": ["a search for a fragment's poses with the learned potential PET-MAD (113 atoms): 906 s on 16 vCPUs (Intel Xeon).", "a search for a step's saddles with the learned potential PET-MAD (113 atoms): 1,266 s on 16 vCPUs (Intel Xeon).", "rev-vdW-DF2 search for a saddle and its ends in our DFT code, with the learned potential PET-MAD choosing the steps, 2 runs (113 atoms): 1,698 to 2,378 s each on 16 vCPUs (AMD EPYC, Intel Xeon).", "rev-vdW-DF2 relaxation of a slab in our DFT code (108 atoms): 56 s on 16 vCPUs (AMD EPYC).", "rev-vdW-DF2 single point on a slab in our DFT code, with a search for lower electronic states, 3 runs (108 to 113 atoms): 35 to 953 s each on 16 vCPUs (AMD EPYC, Intel Xeon).", "r²SCAN+rVV10 single point on a slab in our DFT code, with a search for lower electronic states, 2 runs (108 to 113 atoms): 332 to 660 s each on 16 vCPUs (Intel Xeon).", "optB88-vdW single point on a slab in our DFT code, with a search for lower electronic states, 2 runs (108 to 113 atoms): 223 to 247 s each on 16 vCPUs (Intel Xeon).", "RPBE single point on a slab in our DFT code, with a search for lower electronic states, 2 runs (108 to 113 atoms): 92 to 180 s each on 16 vCPUs (AMD EPYC, Intel Xeon).", "searches for saddles and their ends with a learned potential, and not DFT (113 atoms): 19 s on one shared H100.", "rev-vdW-DF2 force constants of an adsorbate by finite differences in our DFT code (113 atoms): 1,669 s on 16 vCPUs (Intel Xeon)."]}